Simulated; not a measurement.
{"property": "cleavage", "host": "MoSi2", "host_structure": "C11b", "plane": "(0 0 1)", "series": ["The cleavage of C11b MoSi2", "The cleavage of C11b crystals on (0 0 1)"], "definition": "The work of separation is the energy to part the crystal at a cut, per unit area, and so is the sum of the two new faces' energies. The rigid one moves the two sides apart with no atom relaxed, and the traction is its slope with the opening. The cut is the one with the lowest relaxed work that was found in the plane's own cell, and the lowest work also counts any wider cell that was searched. Griffith's toughness is the stress intensity at which a sharp mode-I crack on this plane releases the lowest work, by anisotropic elasticity in plane strain. It is given as a range over the directions of the crack's front. It leaves out lattice trapping and plastic flow, so a ductile metal's real toughness is far higher. The z axis is the plane's normal, so a slab's upper face is (0 0 1).", "method": "r²SCAN in VASP 6.6.1 (a patched build), on 12 atoms that are 15.6 Å thick, in a cell of 3.20 × 3.20 Å, with about 12.5 Å of vacuum once they're apart. The learned potential PET-MAD ranked 2 cuts of the plane's own cell, and searched the lowest for other forms, in 34 relaxations from shakes and bursts of heat. It searched 2 doubled cells and the 2×2 one likewise, for reconstructions and stepped cuts, in 380 more. r²SCAN then relaxed the starts that are listed, and every value and structure here is DFT's. No atom was added or removed, and a reconstruction of a longer period would be missed. Proposed forms in which a layer peels off were left out, since in a metastable crystal they begin another phase. So were clean faces on which the search's heat or hard shakes had put an atom on another element's site, or sunk one metal below another, which takes diffusion. The slab's middle, with 4 of its atoms, was held as in the crystal. The rest was relaxed on 81 k-points, and the energy is on 225 k-points, with Methfessel–Paxton smearing of 0.2 eV and, where its faces differ, a dipole correction. A relaxation had that only if the slab has a gap and its two vacuum levels differ by over 1 eV. The closed cell has the same points in the plane, and its cut was opened by lengthening its third vector, with fewer points along that as it opens, which can move the curve's tail by up to 3% of the work. All values are from plane waves to 600 eV and the PAW datasets Mo_sv_GW and Si. Stresses were corrected for the basis's Pulay stress. Moments, parallel on each face, were tried on any d elements among the atoms that lose bonds. A magnetic state is given if it's over 4 meV lower, so where moments are just setting in, a traction can be too high by a few per cent of the peak. PBEsol, RPBE and r²SCAN+rVV10 repeated the key energies, and the traction at r²SCAN's peak, as single points on its structures, strained to their own lattices, but for r²SCAN+rVV10, which is on r²SCAN's. The other functionals had the starting moments of r²SCAN's magnetic states, and tried no others. Bader's charges are from critic2. Neighbours are listed out to 3.14 Å, or to 1.22 times the nearest one's distance if that is more, and gaps are those on the k-mesh. There is no spin–orbit coupling, zero-point motion or temperature.", "known_errors": "The main method missed its check against published measurements, most of them taken from abstracts or at second hand: Griffith's toughness was off by 64% (1.3 MPa√m) at the median of 12 measured planes of metallic crystals, and too low in 9, as plastic flow adds to the real one, and the order was right in 60% of the pairs whose measurements differ by over 30%. The plane of lowest toughness was one that is seen to cleave most readily in 36 of 47 crystals. In a sample of planes, a finer k-mesh or a thicker slab moved the work by under 1%, but by 3% where a face reconstructs deeply. Single points in a second code, our DFT code, on the same structures gave most works within 2%, and all within about 4%. With dispersion a slab still attracts its images: twice the vacuum raised such functionals' works by up to 0.013 J/m², which is 3% of a layered crystal's. A harder search of the wider cells was then added wherever a wider form competes, except in metallic elements, but such a plane may have a still lower one. The traction is that of the cut of the lowest rigid work, and on the learned potential another cut's peak is over 10% lower in 4% of planes.", "rigid_work_of_separation_J_per_m2": {"r2SCAN": 5.03, "PBEsol": 5.36, "RPBE": 4.42, "r2SCAN+rVV10": 5.58}, "relaxed_work_of_separation_J_per_m2": {"r2SCAN": 4.92, "PBEsol": 5.27, "RPBE": 4.34, "r2SCAN+rVV10": 5.47}, "agreement_on_the_lowest_work": "The methods span 1.13 J/m², or 23% of their mean size.", "peak_traction_GPa": {"r2SCAN": 35.5, "PBEsol": 36.1, "RPBE": 32.4, "r2SCAN+rVV10": 36.5}, "agreement_on_the_traction": "The methods span 4.1 GPa, or 12% of their mean size.", "opening_at_the_peak_r2SCAN_ang": 0.6, "Griffith_toughness_r2SCAN_MPa_sqrt_m": [1.57, 1.58], "stiffness_along_the_normal_r2SCAN_GPa": 539, "cut": {"bonds_broken_in_the_cell": "2 Mo–Si of 2.62 Å, 4 Si–Si of 2.63 Å", "outermost_atoms": "1 Si on both faces", "gap_between_its_atomic_planes_ang": 1.33, "bonds_broken_per_nm2": 58.5, "rigid_work_per_broken_bond_r2SCAN_eV": 0.54}, "perfect_crystal_r2SCAN": {"space_group": "I4/mmm (139)", "conventional_cell_to_which_the_indices_refer": {"a_ang": 3.202, "c_ang": 7.817}, "atoms": [{"element": "Si", "neighbours_ang": "1 Si at 2.575, 4 Mo at 2.605, 1 Mo at 2.621, 4 Si at 2.628", "bader_charge_e": -0.05}, {"element": "Mo", "neighbours_ang": "8 Si at 2.605, 2 Si at 2.621", "bader_charge_e": 0.1}]}, "rigid_opening_r2SCAN": {"columns": ["opening_ang", "energy_J_per_m2", "traction_GPa"], "rows": ["0 | 0.0 | -0.07", "0.15 | 0.161 | 19.7", "0.3 | 0.542 | 30.0", "0.45 | 1.031 | 34.6", "0.6 | 1.56 | 35.5", "0.8 | 2.255 | 33.7", "1.05 | 3.039 | 28.8", "1.4 | 3.87 | 18.7", "1.9 | 4.498 | 8.02", "2.6 | 4.827 | 2.69", "3.6 | 4.977 | 0.72", "apart | 5.027 | –"]}, "starts_on_the_coarser_mesh_r2SCAN": [{"start": "the rigid cut", "work_J_per_m2": 4.92, "ended": "as the one given"}, {"start": "a shake of the best", "work_J_per_m2": 4.92}], "relaxed_slab_r2SCAN": {"work_function_eV": 4.6, "outermost_atoms_of_either_face": [{"element": "Si", "depth_ang": 0.0, "moved_outwards_ang": -0.11, "moved_sideways_ang": 0.0, "neighbours_ang": "1 Si at 2.486, 4 Mo at 2.565", "bader_charge_e": -0.07}, {"element": "Mo", "depth_ang": 1.2, "moved_outwards_ang": -0.03, "moved_sideways_ang": 0.0, "neighbours_ang": "4 Si at 2.565, 1 Si at 2.580, 4 Si at 2.602", "bader_charge_e": 0.08}, {"element": "Si", "depth_ang": 2.49, "moved_outwards_ang": -0.02, "moved_sideways_ang": 0.0, "neighbours_ang": "1 Si at 2.486, 5 Mo at 2.601, 4 Si at 2.610", "bader_charge_e": -0.03}], "structure": {"cell_ang": [[3.202, 0.0, 0.0], [0.0, 3.202, 0.0], [0.0, 0.0, 26.8]], "atoms_ang": ["Si 0.000 0.000 6.363", "Mo 1.601 -1.601 7.567", "Si 0.000 0.000 8.849", "Si 1.601 -1.601 10.147", "Mo 3.202 -3.202 11.446", "Si 1.601 -1.601 12.734", "Si 3.202 -3.202 14.067", "Mo 4.803 -4.803 15.355", "Si 3.202 -3.202 16.654", "Si 4.803 -4.803 17.952", "Mo 6.404 -6.404 19.234", "Si 4.803 -4.803 20.439"]}}, "run_times": ["r²SCAN relaxation of the crystal, in VASP (3 atoms): 440 s on 16 vCPUs (AMD EPYC).", "a search of cuts and their faces on the learned potential PET-MAD (12 atoms): 53 s on 16 vCPUs (Intel Xeon).", "r²SCAN relaxation of a slab, in VASP (12 atoms): 193 s on 16 vCPUs (AMD EPYC).", "r²SCAN trial of moments, in VASP (12 atoms): 1,016 s on 16 vCPUs (AMD EPYC).", "r²SCAN relaxation of a slab, from a shake, in VASP (12 atoms): 494 s on 16 vCPUs (AMD EPYC).", "r²SCAN single point of the closed cell, in VASP (12 atoms): 155 s on 16 vCPUs (AMD EPYC).", "r²SCAN single point of a slab, in VASP, 2 runs (12 atoms): 219 to 696 s each on 16 vCPUs (AMD EPYC, Intel Xeon).", "r²SCAN single point of a partly opened cut, in VASP, 10 runs (12 atoms): 112 to 181 s each on 16 vCPUs (AMD EPYC, Intel Xeon).", "PBEsol relaxation of the crystal, in VASP (3 atoms): 74 s on 16 vCPUs (AMD EPYC).", "PBEsol single point of the closed cell, in VASP (12 atoms): 90 s on 16 vCPUs (Intel Xeon).", "PBEsol single point of a slab, in VASP, 2 runs (12 atoms): 81 to 82 s each on 16 vCPUs (AMD EPYC, Intel Xeon).", "PBEsol single point of a partly opened cut, in VASP (12 atoms): 72 s on 16 vCPUs (AMD EPYC).", "RPBE relaxation of the crystal, in VASP (3 atoms): 117 s on 16 vCPUs (AMD EPYC).", "RPBE single point of the closed cell, in VASP (12 atoms): 81 s on 16 vCPUs (AMD EPYC).", "RPBE single point of a slab, in VASP, 2 runs (12 atoms): 83 to 115 s each on 16 vCPUs (AMD EPYC).", "RPBE single point of a partly opened cut, in VASP (12 atoms): 102 s on 16 vCPUs (AMD EPYC).", "r²SCAN+rVV10 single point of the closed cell, in VASP (12 atoms): 105 s on 16 vCPUs (Intel Xeon).", "r²SCAN+rVV10 single point of a slab, in VASP, 2 runs (12 atoms): 153 to 209 s each on 16 vCPUs (AMD EPYC).", "r²SCAN+rVV10 single point of a partly opened cut, in VASP (12 atoms): 171 s on 16 vCPUs (Intel Xeon).", "a search of faces in a wider cell on the learned potential PET-MAD, 3 runs (24 to 48 atoms): 281 to 825 s each on 16 vCPUs (AMD EPYC).", "r²SCAN phonons and stiffness of the unstrained crystal, in VASP (24 atoms): 1,636 s on 32 vCPUs (AMD EPYC)."]}